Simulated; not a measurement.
{"formula": "Ba3SrNb2O9", "space_group": "P6_3/mmc", "property": "electronic permittivity and Born charges", "method": {"name": "HSE06 perturbation theory, with the ions held, on the structure from r²SCAN", "program": "dft", "known_error": "In our tests of HSE06 on 19 crystals without moments, the electronic permittivity was typically 2% from the measured one, and at worst 35% too low."}, "notes": ["The indices and the reflectance, at normal incidence, hold well below the gap and above the vibrations, and the polarisability is by Clausius and Mossotti's relation. A single permittivity is a mean over directions, and the single index and the reflectance follow from the mean electronic permittivity. The principal indices are listed lowest first, and the birefringence is their spread.", "Tensors have x along a and y in the plane of a and b, and a Born tensor is that of the atom at its site's listed position, with a row for each direction of the field. An element's sites are numbered in the structure's order.", "The remaining notes are on the crystal's structure and ground state.", "A real form can lie above another if it is made at high pressure or temperature. DFT can also misrank two forms, as r²SCAN puts rutile above anatase, and hcp Co above bcc.", "In a wide-gap oxide of Ti, V, Nb, Ta, Mo or W, the gap in r²SCAN is typically 0 to 15% below the measured edge of absorption, by our tests."], "caution": "Some of these results are doubtful; see the notes after them.", "structure": {"cell": {"a": 6.022, "c": 15.871}, "sites": [["Ba", "2b", 0, 0, 0.25], ["Ba", "4f", "1/3", "2/3", 0.1257], ["Sr", "2a", 0, 0, 0], ["Nb", "4f", "1/3", "2/3", 0.6559], ["O", "6h", 0.5167, 0.0334, 0.25], ["O", "12k", 0.1728, 0.3456, 0.6026]], "relaxed_in": "r²SCAN", "starting_structure": "a calculated one from the Materials Project"}, "values": {"electronic_permittivity": 3.64, "refractive_index": 1.91, "principal_refractive_indices": [1.844, 1.939, 1.939], "birefringence": 0.095, "reflectance_below_the_gap": 0.097, "electronic_polarisability_Å3_per_formula_unit": 27.8, "electronic_permittivity_tensor": [[3.76, 0, 0], [0, 3.76, 0], [0, 0, 3.4]], "born_charges_e": [{"site": "Ba1", "mean": 2.64, "tensor": [[3.01, 0, 0], [0, 3.01, 0], [0, 0, 1.9]]}, {"site": "Ba2", "mean": 2.74, "tensor": [[2.97, 0, 0], [0, 2.97, 0], [0, 0, 2.28]]}, {"site": "Sr", "mean": 3.14, "tensor": [[2.76, 0, 0], [0, 2.76, 0], [0, 0, 3.9]]}, {"site": "Nb", "mean": 5.04, "tensor": [[5.31, 0, 0], [0, 5.31, 0], [0, 0, 4.49]]}, {"site": "O1", "mean": -2.43, "tensor": [[-1.68, 0, 0], [0, -3.18, 0], [0, 0, -2.42]]}, {"site": "O2", "mean": -2.34, "tensor": [[-1.61, 0, 0], [0, -3.4, -0.99], [0, -1.02, -2.01]]}]}, "ground_state": {"method": "r²SCAN", "program": "dft", "energy_above_hull_meV_per_atom": 13, "magnetic_order": "none"}, "notes_on_the_results": {"notes": ["The structure's stability wasn't tested in HSE06. In r²SCAN a vibration at Γ is imaginary, at 117i cm⁻¹.", "The remaining notes are on the crystal's structure and ground state.", "The crystal lies 13 meV per atom above another structure of this formula, a measured one (COD 2020161) in space group P6_3/m."]}, "run_times": {"this_property": ["HSE06 single point (30 atoms, 9 k-points): 15 s on 16 vCPUs (AMD EPYC).", "HSE06 DFPT permittivity and Born charges with their ground state (30 atoms, 9 k-points, further k-points of its own for the field's response): 70 s on 32 vCPUs (AMD EPYC).", "Together these used 41 vCPU-minutes."]}}